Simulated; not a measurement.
{"material": "amorphous Zr₀.₉Ti₀.₁O₂ on 4H-SiC", "family": "amorphous insulators on GaN and silicon carbide", "design": {"channel": "4H-SiC", "host": "Zr", "guest": "Ti", "share": 0.1, "nitrogen": 0}, "what": "one cell of amorphous Zr₀.₉Ti₀.₁O₂", "formula": "Ti3Zr30O66", "method": "Quenched from the melt with the learned potential PET-MAD, which also gave the vibrations, and relaxed with its cell in r²SCAN (our DFT code). The gap with vibrations is from one snapshot, so its difference from the gap at rest is noisy. A gap is at Γ. It passes over one filled level for every 20 anions, and up to as many empty ones that are spread over fewer than ten atoms. The optical permittivity is from r²SCAN in VASP.", "check_against_measurements": {"summary": "Barriers for holes were compared with 18 photoemission values from three groups, mostly of simple oxides on GaN. A change of insulator within one group's values was 0.63 eV off, against 1.03 eV for predicting no change, but among the metal oxides alone it was hardly better than predicting no change. Barriers for electrons failed the same check (1.6 eV off, no better than no change), and oxynitrides, the interface's own dipole and the other properties are unchecked.", "properties": {"barrier for holes": {"bar": "missed, with an error in a change of 0.63 eV, where 0.5 was allowed and predicting no change gives 1.03", "least_change_taken_as_resolved": "0.65 eV"}}, "failed": {"barrier for electrons": "an error in a change of 1.63 eV, against a bar of 0.50 and 1.60 for predicting no change"}}, "known_limit": "Against 12 measured cases on GaN and SiC, ten of this method's conduction edges were within about 0.8 eV, as often high as low. MgO's was about 3 eV too low, and that of an oxide of Al and Ti 1.5 eV too high. So a change in the barrier for electrons between insulators was no better than predicting none.", "caveats": ["By our own rule, a cell is partly crystallised if its cations' strongest Bragg peak is over half a perfect crystal's. Glassy ones have 0.15 to 0.4 of it, and some lie between.", "The hybrid's gaps of these glasses can miss those of real films by about 2 eV either way. Silica's is 9.9 eV against a measured 8.9 (Afanas'ev and Stesmans, 2000), and MgO's barriers on GaN are 2.3 eV for holes and 0.1 for electrons, against a measured 1.2 and 2.8 (Supardan and colleagues, 2019)."], "quench_ps": 13.8, "partly_crystallised": false, "density_g_cm3": 5.086, "optical_permittivity_zz": 4.576, "gap_ev": {"r2scan": 4.008, "hse06": 5.218, "dielectric_dependent_pbe0": 5.678, "dielectric_dependent_pbe0_with_vibrations": 5.537}, "cations": {"Ti": {"anions_around": 6.0, "median_bond_angstrom": 1.928}, "Zr": {"anions_around": 6.5, "median_bond_angstrom": 2.13}}, "largest_force_left_ev_angstrom": 0.026, "structure_from_learned_potential": {"lattice_angstrom": [[10.867, 0.0, 0.0], [0.0, 10.867, 0.0], [0.0, 0.0, 10.867]], "sites_fractional": [["Ti", 0.538, 0.8831, 0.8479], ["O", 0.4531, 0.0194, 0.4403], ["O", 0.2179, 0.0514, 0.1254], ["O", 0.8992, 0.1229, 0.5108], ["Zr", 0.1985, 0.5069, 0.5989], ["Zr", 0.7593, 0.0723, 0.3876], ["Zr", 0.1149, 0.218, 0.044], ["Zr", 0.5065, 0.5865, 0.8368], ["O", 0.9474, 0.3434, 0.1989], ["O", 0.8407, 0.7294, 0.4832], ["O", 0.9272, 0.2541, 0.9716], ["Zr", 0.9711, 0.4066, 0.8376], ["O", 0.1735, 0.0471, 0.4194], ["O", 0.1768, 0.5096, 0.3056], ["O", 0.8963, 0.9474, 0.3459], ["Zr", 0.5352, 0.868, 0.3598], ["Zr", 0.0076, 0.4418, 0.3668], ["O", 0.798, 0.1154, 0.7613], ["Zr", 0.4384, 0.3455, 0.672], ["O", 0.572, 0.4343, 0.5621], ["O", 0.613, 0.6397, 0.6985], ["O", 0.117, 0.0782, 0.6409], ["O", 0.7426, 0.0813, 0.0382], ["O", 0.885, 0.5485, 0.9626], ["O", 0.7213, 0.3263, 0.047], ["Zr", 0.9802, 0.0584, 0.775], ["O", 0.6483, 0.9849, 0.2574], ["O", 0.8319, 0.3842, 0.4671], ["Zr", 0.2331, 0.7284, 0.8598], ["Zr", 0.7037, 0.7698, 0.6072], ["Ti", 0.4579, 0.5823, 0.5168], ["O", 0.2439, 0.3463, 0.694], ["O", 0.3083, 0.6519, 0.4721], ["O", 0.3517, 0.8589, 0.2986], ["Zr", 0.5721, 0.2417, 0.1476], ["Zr", 0.8737, 0.7421, 0.9186], ["O", 0.3408, 0.4175, 0.4945], ["Zr", 0.6886, 0.898, 0.0937], ["O", 0.0692, 0.7387, 0.9487], ["O", 0.3144, 0.5747, 0.9213], ["Zr", 0.211, 0.2085, 0.5492], ["O", 0.6981, 0.817, 0.9198], ["O", 0.0971, 0.7988, 0.2026], ["O", 0.9181, 0.5812, 0.2582], ["O", 0.5569, 0.7262, 0.4828], ["Zr", 0.6935, 0.224, 0.8782], ["Zr", 0.8349, 0.4705, 0.1227], ["O", 0.235, 0.3283, 0.1454], ["O", 0.0707, 0.799, 0.4396], ["O", 0.8507, 0.7993, 0.1207], ["O", 0.9704, 0.8999, 0.6549], ["O", 0.9829, 0.2592, 0.7177], ["Zr", 0.9324, 0.7663, 0.3027], ["O", 0.4462, 0.0161, 0.8025], ["O", 0.4399, 0.1079, 0.1665], ["Zr", 0.3143, 0.054, 0.2983], ["Zr", 0.3373, 0.3928, 0.2984], ["O", 0.2533, 0.8926, 0.9524], ["O", 0.0368, 0.5263, 0.7188], ["O", 0.6875, 0.484, 0.2362], ["O", 0.7417, 0.2135, 0.2579], ["O", 0.5951, 0.5891, 0.9979], ["O", 0.2899, 0.2164, 0.9405], ["O", 0.1237, 0.3869, 0.9455], ["O", 0.5997, 0.7612, 0.2095], ["O", 0.4685, 0.4006, 0.8513], ["Zr", 0.3744, 0.0585, 0.9877], ["O", 0.6693, 0.9402, 0.4902], ["Zr", 0.2352, 0.7033, 0.3025], ["Ti", 0.8538, 0.1869, 0.1142], ["O", 0.8478, 0.7105, 0.7357], ["Zr", 0.6465, 0.3845, 0.4003], ["O", 0.2832, 0.2285, 0.3632], ["Zr", 0.0851, 0.9202, 0.0378], ["O", 0.0993, 0.08, 0.915], ["O", 0.4971, 0.5208, 0.355], ["O", 0.9361, 0.9221, 0.9118], ["Zr", 0.5447, 0.0683, 0.6097], ["O", 0.6276, 0.9148, 0.7036], ["O", 0.1001, 0.3476, 0.496], ["Zr", 0.3181, 0.3953, 0.9822], ["O", 0.7816, 0.3676, 0.7813], ["O", 0.3532, 0.6271, 0.1871], ["O", 0.5167, 0.927, 0.0148], ["O", 0.4564, 0.4017, 0.1241], ["O", 0.6672, 0.1916, 0.5075], ["O", 0.5859, 0.2215, 0.7212], ["O", 0.4271, 0.7604, 0.8264], ["Zr", 0.9943, 0.7068, 0.6143], ["O", 0.174, 0.7086, 0.6871], ["O", 0.3888, 0.1769, 0.6032], ["Zr", 0.5342, 0.5902, 0.1697], ["O", 0.3841, 0.5465, 0.6753], ["O", 0.045, 0.5746, 0.4929], ["Zr", 0.8206, 0.2663, 0.6212], ["O", 0.5326, 0.1862, 0.9707], ["O", 0.5144, 0.2856, 0.3222], ["Zr", 0.0255, 0.9775, 0.4932], ["O", 0.9852, 0.0897, 0.1375]]}, "structure_after_r2scan": {"lattice_angstrom": [[10.906, -0.002, -0.274], [-0.002, 10.991, 0.16], [-0.274, 0.16, 10.73]], "sites_fractional": [["Ti", 0.5387, 0.8796, 0.8476], ["O", 0.4548, 0.0182, 0.4392], ["O", 0.2187, 0.0414, 0.1219], ["O", 0.8946, 0.1129, 0.5247], ["Zr", 0.2004, 0.5075, 0.5959], ["Zr", 0.7552, 0.0677, 0.3918], ["Zr", 0.1144, 0.2135, 0.0385], ["Zr", 0.5173, 0.5795, 0.8411], ["O", 0.9209, 0.3655, 0.2021], ["O", 0.8386, 0.7305, 0.4842], ["O", 0.9263, 0.2608, 0.977], ["Zr", 0.9646, 0.4116, 0.8358], ["O", 0.1776, 0.0481, 0.4241], ["O", 0.1727, 0.5091, 0.2955], ["O", 0.8929, 0.9507, 0.3437], ["Zr", 0.5332, 0.8656, 0.3548], ["Zr", 0.9994, 0.4508, 0.3621], ["O", 0.7994, 0.1122, 0.7683], ["Zr", 0.4433, 0.3431, 0.6717], ["O", 0.5737, 0.433, 0.5626], ["O", 0.623, 0.6371, 0.711], ["O", 0.1181, 0.0845, 0.6424], ["O", 0.7591, 0.0836, 0.0467], ["O", 0.8857, 0.5522, 0.958], ["O", 0.7156, 0.3299, 0.0464], ["Zr", 0.9786, 0.0549, 0.7678], ["O", 0.6416, 0.9858, 0.2552], ["O", 0.8292, 0.3807, 0.4691], ["Zr", 0.2415, 0.7215, 0.8608], ["Zr", 0.7038, 0.7672, 0.6084], ["Ti", 0.4561, 0.5776, 0.5134], ["O", 0.2522, 0.3486, 0.6979], ["O", 0.3042, 0.6472, 0.4703], ["O", 0.3486, 0.8602, 0.2995], ["Zr", 0.5665, 0.2454, 0.1483], ["Zr", 0.8746, 0.7444, 0.9212], ["O", 0.339, 0.4164, 0.4941], ["Zr", 0.6963, 0.9079, 0.0959], ["O", 0.0792, 0.7336, 0.9453], ["O", 0.325, 0.5671, 0.919], ["Zr", 0.21, 0.2127, 0.548], ["O", 0.7013, 0.8221, 0.9215], ["O", 0.0938, 0.7989, 0.2017], ["O", 0.9023, 0.5906, 0.2564], ["O", 0.5543, 0.7199, 0.4818], ["Zr", 0.6984, 0.2185, 0.8847], ["Zr", 0.8058, 0.489, 0.114], ["O", 0.237, 0.3237, 0.1362], ["O", 0.0686, 0.8051, 0.4449], ["O", 0.8499, 0.8, 0.1224], ["O", 0.985, 0.8961, 0.6575], ["O", 0.9807, 0.261, 0.7211], ["Zr", 0.9303, 0.7682, 0.307], ["O", 0.4468, 0.0127, 0.7975], ["O", 0.4359, 0.1107, 0.1671], ["Zr", 0.312, 0.0569, 0.3009], ["Zr", 0.3306, 0.391, 0.2927], ["O", 0.2607, 0.8903, 0.9438], ["O", 0.0296, 0.5265, 0.7097], ["O", 0.6754, 0.4833, 0.2436], ["O", 0.7339, 0.2142, 0.2632], ["O", 0.6181, 0.5813, 0.0102], ["O", 0.2908, 0.2078, 0.9348], ["O", 0.125, 0.3823, 0.9335], ["O", 0.5991, 0.7598, 0.212], ["O", 0.4784, 0.3962, 0.8533], ["Zr", 0.3789, 0.0547, 0.9859], ["O", 0.671, 0.932, 0.4885], ["Zr", 0.2344, 0.7012, 0.2953], ["Ti", 0.8602, 0.2065, 0.1285], ["O", 0.8524, 0.7184, 0.7358], ["Zr", 0.6425, 0.3801, 0.4023], ["O", 0.2769, 0.2297, 0.3616], ["Zr", 0.101, 0.9088, 0.03], ["O", 0.0922, 0.0771, 0.9171], ["O", 0.4851, 0.5192, 0.3497], ["O", 0.9427, 0.9167, 0.9115], ["Zr", 0.5409, 0.067, 0.6114], ["O", 0.6205, 0.9076, 0.7003], ["O", 0.0996, 0.355, 0.4951], ["Zr", 0.3172, 0.3861, 0.9682], ["O", 0.7789, 0.3631, 0.7801], ["O", 0.3483, 0.642, 0.1754], ["O", 0.5226, 0.9261, 0.0151], ["O", 0.4514, 0.4066, 0.1183], ["O", 0.6644, 0.1867, 0.5084], ["O", 0.5872, 0.2163, 0.7234], ["O", 0.4342, 0.7517, 0.8338], ["Zr", 0.9966, 0.706, 0.614], ["O", 0.1819, 0.6958, 0.6865], ["O", 0.3885, 0.1782, 0.6005], ["Zr", 0.5269, 0.5943, 0.1709], ["O", 0.3943, 0.5439, 0.6739], ["O", 0.0465, 0.5835, 0.4821], ["Zr", 0.8173, 0.263, 0.6243], ["O", 0.538, 0.1783, 0.9728], ["O", 0.5072, 0.2854, 0.3219], ["Zr", 0.0299, 0.98, 0.4935], ["O", 0.001, 0.1343, 0.1723]]}, "run_times": ["r²SCAN and HSE06 on the channel's crystal in our DFT code (8 atoms): 8 s on 16 vCPUs (Intel Xeon).", "melt, quench and vibrations of the glass with PET-MAD, 6 runs (99 atoms): 1,673 to 2,534 s each on 4 vCPUs (AMD EPYC, Intel Xeon).", "r²SCAN relaxation of the glass in our DFT code, 6 runs (99 atoms): 88 to 442 s each on 16 vCPUs (AMD EPYC, Intel Xeon).", "levels of the glass in our DFT code, once with HSE06 and twice with dielectric-dependent PBE0, 6 runs (99 atoms): 208 to 513 s each on 16 vCPUs (AMD EPYC, Intel Xeon).", "melt and quench of the insulator on the channel with PET-MAD, 10 runs (273 atoms): 1,395 to 2,057 s each on 16 vCPUs (AMD EPYC).", "r²SCAN relaxation of the stack in our DFT code, 10 runs (369 atoms): 196 to 669 s each on 16 vCPUs (Intel Xeon)."]}